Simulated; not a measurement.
{"formula": "La2Ni4InGe3", "space_group": "P-4m2", "property": "Bader charges", "method": {"name": "r²SCAN, with Bader's analysis of the density", "program": "our DFT code", "known_error": "In our tests on over 100 crystals, our DFT code's and VASP's mean charges of an element differed by 0.01 e in the median, and by about 0.3 e at most, in perchlorates, where our DFT code's match a calculation with all the electrons."}, "notes": ["Sites are numbered by element in the order of the structure's list, and are given only where an element's atoms differ by 0.05 e or more.", "A Bader charge is not an oxidation state: in a salt it's usually smaller, and in an alloy it also counts how the atoms share the space.", "Our own script averages the atoms' charges, and gives any maximum of the density on a bond between two like atoms of a non-metal or metalloid to those atoms.", "Electrons between the atoms, as in an electride, count as an atom's unless the density has a maximum there."], "values": {"mean_charges_e": {"La": 1.54, "Ni": -0.45, "In": 0.12, "Ge": -0.46}, "charges_of_unlike_sites_e": {"Ni1": -0.34, "Ni2": -0.33, "Ni3": -0.57}, "mean_basin_volumes_Å3": {"La": 20.9, "Ni": 15.2, "In": 19.0, "Ge": 18.9}}, "structure": {"cell": {"a": 4.237, "c": 9.935}, "sites": [["La", "2g", 0, 0.5, 0.238], ["Ni", "1a", 0, 0, 0], ["Ni", "1b", 0.5, 0.5, 0], ["Ni", "2g", 0, 0.5, 0.6414], ["In", "1c", 0.5, 0.5, 0.5], ["Ge", "1d", 0, 0, 0.5], ["Ge", "2g", 0, 0.5, 0.8812]], "relaxed_in": "r²SCAN", "starting_structure": "a calculated one from the Alexandria database"}, "ground_state": {"method": "r²SCAN", "program": "our DFT code", "energy_above_hull_meV_per_atom": 13, "magnetic_order": "none"}, "run_times": {"this_property": ["Our DFT code, r²SCAN single point with Bader charges (10 atoms, 486 k-points): 59 s on 4 vCPUs (AMD EPYC)."]}}